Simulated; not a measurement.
{"formula": "Sr2Cu3GaSn4", "space_group": "P-4m2", "property": "optical response and colour of a metal", "method": {"name": "r²SCAN", "program": "dft", "known_error": "In our tests on 21 metals, its reflectance near 633 nm missed the measured one by 4 percentage points in the median, but by 19 to 28 in copper, TiN and AuAl₂, and in an earlier test by 38 in VN."}, "notes": ["The spectrum is that of independent particles, without local fields or spin–orbit coupling. The free electrons' damping isn't calculated, but taken as 0.1 eV. The transitions between bands are smeared by 0.1 eV, and their lifetimes, which would smooth peaks and dips, are left out.", "A reflectance is a flat surface's at normal incidence, and the colour is that of its mirror reflection in daylight. They and ε are means over polarisations. The film is free-standing and has that mean ε, and the sunlight is AM1.5G. The sphere is far smaller than the wavelength, and a value for a range is a mean over photon energy. The dip is the lowest clear local minimum from 390 to 750 nm, and its place is only rough.", "r²SCAN puts the filled d bands of Cu too high, so any transitions from them begin too low, in a true metal by some tenths of an eV.", "The lowest plasmon is taken as the first energy at which ε₁ rises through zero with an ε₂ under 2, or under 5 if that zero is sharp. The strongest peak of energy loss can lie far higher. Over 8 eV ε₁ often grazes zero, so the plasmon can be many eV wide, and another zero could have counted. Its energy hasn't been tested against measurement."], "values": {"unscreened_plasma_energy_of_free_electrons_eV": 4.75, "least_unscreened_plasma_energy_over_polarisations_eV": 2.95, "polarisation_of_plasmon_and_onset": "across c", "lowest_plasmon_eV": 12.53, "interband_onset_eV": null, "reflectance_percent": {"450 nm": 49, "550 nm": 54, "633 nm": 52, "650 nm": 52}, "permittivity_at_633_nm": {"ε1": 1.9, "ε2": 17}, "dip_in_reflectance": {"wavelength_nm": 480, "reflectance_percent": 49}, "interband_ε2": {"0.5 eV": 53, "0.75 eV": 26, "1 eV": 16, "1.25 eV": 11, "1.5 eV": 13, "2 eV": 18, "3 eV": 16, "5 eV": 6.1}, "colour_CIELAB": {"L*": 78, "a*": -1, "b*": 3, "C*": 4}, "sunlight_absorbed_by_an_opaque_piece_percent": 42, "daylight_through_a_10_nm_film_percent": 26, "width_of_hyperbolic_range_eV": 0.0, "absorption_of_a_small_sphere_in_water_um2_per_um3": {"400 to 700 nm": 15, "700 to 1350 nm": 7.5}, "mean_interband_ε2_from_800_to_2500_nm": 20}, "structure": {"cell": {"a": 4.506, "c": 11.193}, "sites": [["Sr", "2g", 0, 0.5, 0.249], ["Cu", "1a", 0, 0, 0], ["Cu", "2g", 0, 0.5, 0.6322], ["Ga", "1b", 0.5, 0.5, 0], ["Sn", "1c", 0.5, 0.5, 0.5], ["Sn", "1d", 0, 0, 0.5], ["Sn", "2g", 0, 0.5, 0.8627]], "relaxed_in": "r²SCAN", "starting_structure": "a calculated one from the Alexandria database"}, "ground_state": {"method": "r²SCAN", "program": "dft", "energy_above_hull_meV_per_atom": 34, "magnetic_order": "none"}, "notes_on_the_results": {"notes": ["The free electrons' plasma energy is 4.75 eV (5.4 across c and 2.9 along c). The plasmon is given for light polarised across c, where the crystal conducts best. With the transitions between bands, the lowest plasmon lies at 12.53 eV, where that polarisation's ε₁ rises through zero and ε₂, with the free electrons' part, is 0.45.", "Up to 8 eV, the mean ε₂ of the transitions between bands has a local peak of 18 at 2.1 eV. For light polarised across c, the ε₂ of the transitions between bands is already over 1 at 0.3 eV, the lowest energy that is looked at, so no onset is given. A clear window, in which it stays under 1 just above the plasmon, is looked for only where the plasmon lies under 5 eV.", "At 633 nm, by axis, ε is −2.8 + 18i across c and 11 + 16i along c. Depending on the polarisation, it reflects 55% across c and 45% along c, a contrast of 10 points.", "Between 0.5 and 5 eV, a small sphere of it in water absorbs with its most prominent peak at 1.38 eV, where its cross-section for each volume is 9.9 μm² per μm³ and ε is 3.8 + 8.7i for the polarisation that absorbs most. By 5 eV that cross-section has risen further, to 88. The sphere's plasmon needs ε₁ near −3.5 and a small ε₂.", "From 1.25 eV to 3.12 eV, ε₁ is negative for one polarisation and positive for another. But to count as hyperbolic it has to be larger in size than ε₂ in both, and no such range is 0.05 eV wide. Within that stretch it comes nearest at 1.38 eV, where ε is −6.2 + 15i across c and 3.8 + 8.7i along c."]}, "run_times": {"this_property": ["r²SCAN single point with independent-particle optics (10 atoms, 256 k-points, 128-point k-mesh for the optics, 148 bands, k·p interpolation between the k-points): 1.9 min on 4 vCPUs (AMD EPYC)."]}}